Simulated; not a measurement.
{"formula": "Cu2HfTeSe2", "space_group": "C2/m", "property": "Bader charges", "method": {"name": "r²SCAN, with Bader's analysis of the density", "program": "our DFT code", "known_error": "In our tests on over 100 crystals, our DFT code's and VASP's mean charges of an element differed by 0.01 e in the median, and by about 0.3 e at most, in perchlorates, where our DFT code's match a calculation with all the electrons."}, "notes": ["Sites are numbered by element in the order of the structure's list, and are given only where an element's atoms differ by 0.05 e or more.", "A Bader charge is not an oxidation state: in a salt it's usually smaller, and in an alloy it also counts how the atoms share the space.", "Our own script averages the atoms' charges, and gives any maximum of the density on a bond between two like atoms of a non-metal or metalloid to those atoms.", "The values leave out spin–orbit coupling.", "The remaining notes are on the crystal's structure and ground state.", "r²SCAN puts Cu's and Ag's filled d levels too high, so such a compound's gap is typically 0.6 to 1.1 eV too narrow, and can close."], "values": {"mean_charges_e": {"Cu": 0.26, "Hf": 1.91, "Te": -0.75, "Se": -0.83}, "charges_of_unlike_sites_e": {"Cu1": 0.31, "Cu2": 0.2, "Se1": -0.92, "Se2": -0.75}, "mean_basin_volumes_Å3": {"Cu": 14.4, "Hf": 13.9, "Te": 32.3, "Se": 31.9}}, "structure": {"cell": {"a": 19.771, "b": 3.958, "c": 7.204, "beta": 100.06}, "sites": [["Cu", "4i", 0.0467, 0, 0.1555], ["Cu", "4i", 0.2882, 0, 0.5765], ["Hf", "4i", 0.3593, 0, 0.9551], ["Te", "4i", 0.2505, 0, 0.2166], ["Se", "4i", 0.0793, 0, 0.8407], ["Se", "4i", 0.4135, 0, 0.6605]], "relaxed_in": "r²SCAN", "starting_structure": "a calculated one from the Open Quantum Materials Database"}, "ground_state": {"method": "r²SCAN", "program": "our DFT code", "energy_above_hull_meV_per_atom": 49, "magnetic_order": "none"}, "run_times": {"this_property": ["Our DFT code, r²SCAN single point with Bader charges (12 atoms, 150 k-points): 56 s on 4 vCPUs (AMD EPYC)."]}}